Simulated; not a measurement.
{"material": "amorphous Sc₃₇Al₃₆Hf₂₇ oxide", "family": "amorphous high-κ oxides", "design": {"base": "Hf", "second": "Sc", "second_percent": 37, "third": "Al", "third_percent": 36, "fourth": null, "fourth_percent": 0, "nitrogen": 0}, "nominal_atomic_percent": {"Al": 13.66, "Hf": 10.25, "O": 62.05, "Sc": 14.04}, "method": "One cell of this glass, which learned potentials quenched from the melt and DFT then relaxed. One cell's values scatter about the glass's. Springs kept the hot anions from pairing. So fast a quench leaves more disorder than a real glass has, and the composition may really crystallise or unmix. VASP then calculated the cells in r²SCAN+rVV10 at one k-point, without spin. A cell counts as relaxed if no force is over 0.15 eV/Å. A learned potential proposes how the ions follow a strain or a field, and directions in which it slides are pinned. That can leave one cell's modulus a fifth too high. The moduli are Voigt's averages, an upper bound. Neighbours are counted within 1.32 times the cation's usual distance to its three nearest anions, and their means are over the cations. The mean bond length averages each kind of bond's median. The formation energy is from the elements' crystals and molecules, whose runs had their own cutoff and k-meshes, with no correction. The electrons' responses are plain r²SCAN's. The spectrum is of independent electrons on a finer mesh, with the empty bands raised by HSE06's shift. Tauc's line is fitted where α is 30,000 to 200,000 per cm, and no gap is given where it ends well below the cells' lowest transitions. The index is at 633 nm, from ε∞ in a finite field, with that spectrum's dispersion.", "check_against_measurements": {"summary": "Against measurements on dense films and bulk glasses of oxides and oxynitrides, this method's mean error, and its root-mean-square error in a change, were: density 1% low and 5% (45 cases); Young's modulus 18% low and 21% (29 cases); index 1% high and 3% (34 cases); dielectric constant κ 3% low and 37% (76 cases); Tauc gap 13% low and 23% (31 cases, and 1 with no value). Over amorphous materials of all sorts, they were 1% high and 2% for 50 bond lengths, and 1% high and 13% for 53 coordination numbers. No formation energy or thermal conductivity was compared.", "properties": {"density": {"bar": "met", "least_change_taken_as_resolved": "12%"}, "Young's modulus": {"bar": "missed, with an error in a change of 21% (23% among films), against a bar of 11% and 64% for predicting no change", "least_change_taken_as_resolved": "26%"}, "refractive index": {"bar": "missed, with an error in a change of 4.1% among films, against a bar of 3.5% and 19% for predicting no change", "least_change_taken_as_resolved": "7%"}, "dielectric constant κ": {"bar": "missed, with an error in a change of 37% (45% among films), against a bar of 15% and 90% for predicting no change", "least_change_taken_as_resolved": "57%"}, "Tauc gap": {"bar": "missed, with an error in a change of 23%, against a bar of 9% and 39% for predicting no change", "least_change_taken_as_resolved": "26%"}, "mean bond length": {"bar": "missed, with an error in a change of 2.7% among films, against a bar of 2% and 22% for predicting no change", "least_change_taken_as_resolved": "4%"}, "mean coordination number": {"bar": "missed, with an error in a change of 13% (15% among films), against a bar of 10% and 69% for predicting no change", "least_change_taken_as_resolved": "17%"}}}, "atoms_in_the_cell": {"Al": 13, "Hf": 10, "O": 62, "Sc": 15}, "density_g_per_cm3": 5.253, "youngs_modulus_gpa": 122.393, "mean_coordination": 5.5, "mean_bond_length_angstrom": 2.013, "formation_energy_ev_per_atom": -3.578, "static_dielectric_constant": 15.829, "refractive_index": 1.949, "tauc_gap_ev": 5.718, "bulk_modulus_gpa": 110.425, "shear_modulus_gpa": 46.528, "electronic_dielectric_constant": 3.698, "hse06_gap_between_levels_at_gamma_ev": 5.396, "failures": [], "structure_from_the_learned_potential": {"cubic_cell_side_angstrom": 10.651, "positions_angstrom": {"Al": [[0.739, 5.057, 9.82], [0.147, 2.588, 7.798], [3.034, 0.99, 7.594], [2.882, 3.906, 4.194], [4.061, 0.856, 10.15], [0.42, 10.473, 7.152], [5.397, 5.281, 3.026], [4.254, 6.629, 8.294], [7.301, 7.066, 6.965], [5.557, 5.477, 5.779], [6.862, 0.397, 5.379], [5.048, 2.868, 5.959], [2.27, 8.75, 6.476]], "Hf": [[5.557, 7.596, 0.685], [7.999, 10.22, 8.542], [0.722, 8.13, 9.527], [6.991, 10.334, 1.207], [2.072, 0.51, 4.453], [1.133, 5.649, 6.844], [5.916, 4.079, 0.112], [8.314, 7.262, 9.794], [9.8, 1.079, 3.018], [10.421, 8.66, 1.942]], "O": [[6.426, 1.147, 2.425], [5.75, 9.644, 5.26], [3.572, 10.238, 3.385], [8.848, 2.714, 3.747], [0.842, 10.326, 2.937], [7.12, 8.738, 10.492], [9.386, 10.366, 7.093], [9.516, 8.848, 9.255], [1.471, 7.581, 2.438], [0.488, 1.811, 4.367], [4.461, 7.589, 9.76], [2.782, 0.973, 1.0], [1.545, 4.277, 5.288], [0.815, 9.716, 5.582], [7.375, 5.51, 5.797], [3.11, 2.194, 3.795], [5.198, 6.589, 4.264], [7.767, 0.711, 10.207], [2.021, 3.969, 10.578], [0.192, 6.413, 8.495], [1.215, 1.353, 7.066], [10.266, 1.99, 1.328], [8.403, 0.126, 4.495], [2.998, 5.537, 7.666], [5.897, 3.994, 6.932], [8.105, 6.086, 8.211], [7.019, 8.532, 8.03], [8.146, 7.899, 5.68], [7.212, 5.194, 3.125], [3.653, 8.136, 7.334], [4.903, 10.37, 0.678], [4.764, 4.957, 9.376], [3.917, 8.0, 1.877], [1.095, 9.307, 0.431], [7.341, 3.508, 9.354], [8.972, 10.12, 1.899], [2.491, 5.161, 3.029], [10.129, 5.677, 5.588], [6.129, 1.95, 4.948], [9.854, 4.515, 10.526], [1.065, 4.018, 8.233], [7.682, 3.444, 1.251], [4.515, 4.264, 4.871], [2.651, 1.718, 9.226], [5.566, 6.662, 7.076], [7.139, 6.098, 0.336], [9.997, 5.192, 3.135], [3.705, 2.477, 6.965], [4.858, 2.381, 0.021], [5.184, 3.557, 2.407], [4.874, 5.747, 1.378], [3.113, 10.427, 6.177], [1.374, 9.282, 8.025], [6.423, 8.688, 2.359], [9.488, 3.18, 6.776], [1.628, 6.534, 10.465], [1.723, 7.228, 5.675], [4.321, 0.085, 8.547], [6.809, 0.401, 7.175], [9.646, 7.206, 0.711], [10.369, 1.836, 9.304], [9.85, 7.868, 3.717]], "Sc": [[7.0, 2.948, 3.179], [8.823, 2.555, 10.446], [5.024, 8.588, 3.73], [4.423, 1.628, 2.175], [2.737, 9.637, 1.659], [2.79, 6.278, 1.413], [8.807, 5.157, 1.493], [1.286, 2.103, 0.112], [7.772, 4.181, 7.526], [0.909, 6.342, 3.909], [8.552, 6.293, 4.401], [5.173, 9.435, 7.25], [10.214, 3.641, 4.856], [3.255, 3.763, 8.77], [9.416, 9.249, 5.198]]}}, "structure_relaxed_by_dft": {"cubic_cell_side_angstrom": 10.632, "positions_angstrom": {"Al": [[0.754, 5.05, 9.797], [0.144, 2.577, 7.768], [3.023, 0.952, 7.568], [2.876, 3.891, 4.18], [4.046, 0.856, 10.118], [0.404, 10.464, 7.128], [5.35, 5.271, 3.033], [4.256, 6.579, 8.299], [7.315, 7.018, 6.947], [5.509, 5.5, 5.771], [6.839, 0.375, 5.426], [5.033, 2.873, 5.962], [2.253, 8.736, 6.456]], "Hf": [[5.585, 7.607, 0.683], [8.017, 10.189, 8.584], [0.757, 8.128, 9.495], [6.988, 10.339, 1.226], [2.064, 0.511, 4.455], [1.126, 5.63, 6.831], [5.906, 4.096, 0.114], [8.303, 7.251, 9.728], [9.791, 1.076, 3.016], [10.382, 8.638, 1.926]], "O": [[6.413, 1.174, 2.441], [5.732, 9.6, 5.3], [3.574, 10.227, 3.387], [8.831, 2.711, 3.718], [0.846, 10.301, 2.94], [7.152, 8.758, 10.49], [9.355, 10.31, 7.086], [9.539, 8.843, 9.264], [1.478, 7.583, 2.428], [0.505, 1.835, 4.344], [4.579, 7.647, 9.675], [2.772, 0.964, 0.99], [1.548, 4.277, 5.273], [0.797, 9.699, 5.558], [7.335, 5.479, 5.778], [3.117, 2.188, 3.78], [5.144, 6.594, 4.257], [7.772, 0.728, 10.234], [2.017, 3.942, 10.547], [0.187, 6.413, 8.487], [1.21, 1.355, 7.018], [10.237, 1.972, 1.315], [8.372, 0.127, 4.512], [3.013, 5.489, 7.619], [5.807, 4.041, 6.958], [8.11, 6.021, 8.179], [7.115, 8.443, 8.07], [8.113, 7.869, 5.655], [7.173, 5.202, 3.117], [3.59, 8.084, 7.347], [4.93, 10.41, 0.682], [4.733, 5.003, 9.375], [3.912, 8.02, 1.839], [1.082, 9.296, 0.43], [7.317, 3.505, 9.329], [8.959, 10.103, 1.919], [2.513, 5.162, 3.029], [10.097, 5.66, 5.588], [6.154, 1.957, 4.999], [9.851, 4.502, 10.507], [1.053, 4.008, 8.214], [7.661, 3.455, 1.246], [4.529, 4.253, 4.823], [2.618, 1.682, 9.19], [5.561, 6.72, 7.053], [7.131, 6.094, 0.306], [9.982, 5.176, 3.133], [3.689, 2.446, 6.944], [4.815, 2.42, 10.577], [5.166, 3.557, 2.365], [4.872, 5.768, 1.38], [3.097, 10.389, 6.151], [1.378, 9.299, 8.005], [6.409, 8.686, 2.363], [9.463, 3.158, 6.751], [1.676, 6.522, 10.418], [1.689, 7.222, 5.665], [4.293, 0.039, 8.537], [6.797, 0.347, 7.221], [9.626, 7.182, 0.708], [10.329, 1.804, 9.258], [9.833, 7.842, 3.703]], "Sc": [[6.979, 2.967, 3.194], [8.798, 2.557, 10.426], [5.0, 8.598, 3.733], [4.413, 1.624, 2.158], [2.688, 9.623, 1.681], [2.798, 6.288, 1.415], [8.801, 5.168, 1.477], [1.266, 2.078, 0.099], [7.731, 4.146, 7.491], [0.907, 6.34, 3.901], [8.526, 6.276, 4.387], [5.178, 9.301, 7.318], [10.19, 3.63, 4.835], [3.276, 3.726, 8.757], [9.386, 9.222, 5.19]]}}, "run_times": ["melt and quench on the learned potential PET-MAD-S 1.6 (with VASP's single points, to correct its pressure), 5 runs (100 to 103 atoms): 6,026 to 8,691 s each on 4 vCPUs (AMD EPYC).", "r²SCAN+rVV10 relaxation in VASP, 6 runs (100 to 103 atoms): 343 to 873 s each on 16 vCPUs (AMD EPYC, Intel Xeon).", "r²SCAN response to a field in VASP, 4 runs (100 to 103 atoms): 1,775 to 2,508 s each on 16 vCPUs (AMD EPYC).", "r²SCAN+rVV10 force constants in VASP, 4 runs (100 to 103 atoms): 590 to 774 s each on 16 vCPUs (AMD EPYC, Intel Xeon).", "r²SCAN+rVV10 elastic constants in VASP, 5 runs (100 to 103 atoms): 808 to 1,529 s each on 16 vCPUs (AMD EPYC, Intel Xeon).", "HSE06 levels in VASP, 4 runs (100 to 103 atoms): 258 to 341 s each on 16 vCPUs (AMD EPYC).", "r²SCAN optical spectrum in VASP, 4 runs (100 to 103 atoms): 468 to 917 s each on 16 vCPUs (AMD EPYC, Intel Xeon).", "r²SCAN+rVV10 elastic constants in VASP, with no result: 798 s on 16 vCPUs (Intel Xeon).", "melt and quench on the learned potential PET-MAD-S 1.6 (103 atoms): 8,009 s on 4 vCPUs (AMD EPYC)."]}